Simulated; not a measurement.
{"title": "On amorphous SiO₂ with 1.4 free OH per nm², one Si atom takes 1 OiPr", "sort": "removal by an acid", "process": "A model of a step in thermal atomic layer etching. Materials and reagents are varied systematically, so this pair needn't be a known or workable etch.", "surface": "amorphous SiO₂ with 1.4 free OH per nm². The reacting atom is one of the top Si atoms, chosen for its low coordination. It starts with 4 O as neighbours.", "notation": "Each energy is that of its equation's right side less the left, so it's negative where energy is released. What isn't in square brackets is a gas. OiPr is isopropoxide.", "series": [{"series": "On oxides, a metal atom takes 1 OiPr", "what_changes": "the surface", "here": "amorphous SiO₂ with 1.4 free OH per nm²"}, {"series": "On amorphous SiO₂ with 1.4 free OH per nm², one Si atom takes 1 of an anionic ligand", "what_changes": "the ligand", "here": "OiPr"}, {"series": "On amorphous SiO₂ with 1.4 free OH per nm², one Si atom takes one OiPr after another", "what_changes": "their number", "here": 1}], "method": {"slab": "The slab was cut from a glass that the learned potential PET-MAD-S 1.6 quenched from the melt, and that r²SCAN+rVV10 relaxed to zero stress. Its lower part is held, and the cut bonds there are capped with H or OH. That potential chose which silanols to condense, and annealed the top, and r²SCAN+rVV10 then chose among several forms. For this record DFT relaxed all but the 34 held atoms of the slab's 95 (Si₂₉H₈O₅₈), in a periodic cell of 12.05 by 12.04 Å at 91° (1.45 nm²) that is 30 Å high.", "dft": "Plane-wave PAW DFT in our DFT code, with a cutoff of 570 eV (around which the plane waves fade out), the Γ point alone, Gaussian smearing of 0.02 eV and a dipole correction. Each gas is one molecule in a box, at the same cutoff. Structures were converged on r²SCAN+rVV10's own forces, to 0.03 eV/Å unless a doubt says otherwise, by our optimiser, in which a learned potential only chooses the next point. Each energy is then a single point with a search for lower electronic states, magnetic ones included. The values in HSE06-D3(BJ), rev-vdW-DF2, RPBE and ωB97M-V are such single points on r²SCAN+rVV10's structures, and not those methods' own minima or saddles. RPBE has no dispersion term, so can put a state that dispersion binds, as it does a large adsorbed molecule, far too high.", "search": "Each changed surface was searched with the potential PET-MAD-S 1.6, learned from r²SCAN without spin, with D3(BJ) added, in 480 relaxations from random starts, short hot dynamics, ligands placed anew, hops of anions and hops of protons. Only forms in which every ligand is whole and bonded to the reacting atom, and no other metal atom has moved by over 1.6 Å, were counted. None was counted in which a bridge between two other Si has opened. Those counts include a deeper search, from new starts and with more moves of anions, for the surface with 1 OiPr on its Si atom and 1 H on its O atoms. Molecules' shapes and spins were searched with the learned potential OrbMol-v2. DFT relaxed the lowest one or few of each, and its own lowest is given. A lower form may exist."}, "known_errors": ["This sort missed our check against whether acetylacetone etches oxide powders continuously, a little or not at all, which tests only an order. Over 9 cases, the energy of an atom's whole removal from one flat face in r²SCAN+rVV10 put 7 of 20 like pairs (35%) in the measured order, where the mark was 75% and chance gives 50%. So these energies alone don't tell which oxides an acid etches. No other acid was tested. Split afterwards, 4 of 6 pairs of one valence were right, but only 3 of the other 14. The likely reason is that these energies lack the entropy of the gas that is used up, and so favour a metal that takes more ligands.", "A search with twice the effort and another seed led DFT to a form of one of the changed surfaces over 0.1 eV lower in 11 of 46 repeated cases (by up to 1.33 eV). Those repeats were made without any deeper search. On halides, slabs with 1.5 to 2.1 times the atoms changed 12 cases' energies by 0.076 eV on average (2.1% of their mean size), and by at most 0.22. VASP, on the same structures and where it found the same total moments, changed 26 cases' energies by 0.035 eV on average (1.3% of their mean size), and by at most 0.18. A finer k-mesh changed 24 cases' energies by 0.007 eV on average (0.2% of their mean size), and by at most 0.08.", "With two or more ligands on the atom, one search alone can miss a far lower form. ", "Molecules and crystals passed our check of the changes between like cases, against measured or tabulated enthalpies, which include the vibrations that these energies lack. r²SCAN+rVV10's mean errors, with their shares of the enthalpies' mean size, were 0.17 eV (5%) for 19 sublimations of halides, 0.10 eV (9%) for 13 gaseous dimers and adducts, 0.31 eV (33%) for 9 gas reactions that each exchange two to four F for Cl (half of it from InF₃ alone) and 0.33 eV (35%) for 4 reactions that form gaseous acetylacetonates. In the first two groups its values mostly lie above the enthalpies. On r²SCAN+rVV10's structures the four shares were 4, 8, 50 and 52% in HSE06-D3(BJ); 11, 10, 39 and 46% in rev-vdW-DF2; 43, 42, 41 and 53% in RPBE; 4, 5, 35 and 24% in ωB97M-V.", "Energies are electronic ones, extrapolated to no smearing, with no zero-point, thermal or entropy terms and no spin–orbit coupling. They hold for this slab and coverage, and the slab's size wasn't varied for this case.", "These are differences between minima. No barrier was calculated, nor any decomposition of the ligands, and each gas is the one written molecule, though some would condense or form larger ones."], "doubts": ["This is one patch of 1.5 nm² of one glass, whose sites differ from each other and from other patches'. It has strained small rings, and hollows about 5 Å deep. Its two silanols are a vicinal pair, with no hydrogen bond. One top Si is strongly flattened, and may be unusually reactive.", "The reacting Si is in a strained three-membered ring, so it's probably more reactive than most of a silica surface."], "values": [{"quantity": "energy to take up the last ligand from its acid", "definition": "[the starting surface] + iPrOH → [the surface with 1 OiPr on its Si atom and 1 H on its O atoms]", "eV": {"r²SCAN+rVV10": -2.06, "HSE06-D3(BJ)": -2.06, "rev-vdW-DF2": -1.78, "RPBE": -0.73, "ωB97M-V": -2.02}, "agreement": "The 4 methods with dispersion agree on the sign, and span 0.28 eV, or 14% of r²SCAN+rVV10's value. RPBE, without dispersion, has the same sign as r²SCAN+rVV10."}], "notes": ["In the search for the surface with 1 OiPr on its Si atom and 1 H on its O atoms, the learned potential met a form 0.50 eV below its own lowest, in which a bridge between two other Si had opened, and which DFT didn't calculate. That form was passed over, so the state may be metastable."], "states": {"about": "All of these are r²SCAN+rVV10's, unless a key names another method. An atom's number is its place in the cell, and a bonded neighbour is any atom within about 1.3 times the sum of the covalent radii. A slab's gap and edges are those of the whole thin slab at its k-points, surface states and underside included, so they aren't the material's own. The dipole is the whole cell's, and is positive where its positive end is on top. Numbers differ from state to state. Positions are those of the reacting atom, its ligands and their bonded neighbours, or of the atoms around a vacancy, with the vacuum along +z.", "each": [{"state": "the starting surface", "formula": "Si₂₉H₈O₅₈", "bonded_neighbours_Å": {"Si79": "O94 1.62, O70 1.62, O68 1.65, O80 1.67"}, "bonds_that_tie_it_to_the_surface_Å": {"Si79": [1.62, 1.65, 1.67]}, "bader_charges_e": {"Si79": 3.34}, "gap_eV": {"r²SCAN+rVV10": 5.78, "HSE06-D3(BJ)": 6.88}, "band_edges_from_the_vacuum_eV": {"r²SCAN+rVV10": {"highest_filled": -7.85, "lowest_empty": -2.07}, "HSE06-D3(BJ)": {"highest_filled": -8.77, "lowest_empty": -1.89}}, "dipole_e_Å": -0.31, "positions_Å": "O68 11.74 6.12 13.35; O70 9.80 6.16 15.10; Si79 11.40 6.35 14.95; O80 12.15 7.78 15.38; O94 12.05 5.18 15.87"}, {"state": "the surface with 1 OiPr on its Si atom and 1 H on its O atoms", "formula": "Si₂₉C₃H₁₆O₅₉", "other_starts_relaxed_by_dft_lie_higher_by_eV": [0.0, 0.05, 0.06], "bonded_neighbours_Å": {"Si79": "O70 1.61, O94 1.63, O96 1.63, O68 1.64", "H107": "O80 0.97"}, "bonds_that_tie_it_to_the_surface_Å": {"Si79": [1.61, 1.64]}, "ligands'_bonds_to_metal_atoms_Å": ["OiPr: O96–Si79 1.63"], "rise_from_its_starting_place_Å": -0.32, "bader_charges_e": {"Si79": 3.33, "O96": -1.42, "sum over the ligands": -0.82}, "gap_eV": {"r²SCAN+rVV10": 5.74, "HSE06-D3(BJ)": 6.82}, "band_edges_from_the_vacuum_eV": {"r²SCAN+rVV10": {"highest_filled": -7.64, "lowest_empty": -1.89}, "HSE06-D3(BJ)": {"highest_filled": -8.5, "lowest_empty": -1.68}}, "dipole_e_Å": -0.44, "positions_Å": "O68 11.53 6.02 13.15; O70 9.56 4.98 14.65; Si79 10.82 5.98 14.64; O80 12.64 8.32 16.04; O94 10.23 7.44 15.04; O96 11.94 5.53 15.73; C97 12.43 4.15 15.81; C98 11.59 3.38 16.81; C99 13.89 4.21 16.17; H100 12.31 3.69 14.81; H101 10.54 3.36 16.50; H102 11.67 3.84 17.79; H103 11.95 2.36 16.87; H104 14.02 4.67 17.15; H105 14.46 4.78 15.43; H106 14.31 3.20 16.21; H107 12.75 7.40 16.31"}, {"state": "iPrOH", "formula": "C₃H₈O", "bonded_neighbours_Å": {"H1": "O2 0.96"}, "bader_charges_e": {"H1": 0.55, "O2": -1.11}}]}, "run_times": ["r²SCAN+rVV10 relaxation in our DFT code, with the learned potential PET-MAD choosing the steps, 5 runs (95 to 107 atoms): 63 to 194 s each on 16 vCPUs (AMD EPYC, Intel Xeon).", "r²SCAN+rVV10 single point in our DFT code, with a search for lower electronic states, 5 runs (95 to 107 atoms): 74 to 122 s each on 16 vCPUs (AMD EPYC, Intel Xeon).", "search for low forms with the learned potential PET-MAD and D3(BJ), 5 runs (95 to 107 atoms): 2,019 to 6,068 s each on 16 vCPUs (AMD EPYC).", "rev-vdW-DF2 single point in our DFT code, with a search for lower electronic states, 2 runs (95 to 107 atoms): 56 to 82 s each on 16 vCPUs (AMD EPYC, Intel Xeon).", "RPBE single point in our DFT code, with a search for lower electronic states, 2 runs (95 to 107 atoms): 34 to 58 s each on 16 vCPUs (AMD EPYC, Intel Xeon).", "HSE06-D3(BJ) single point in our DFT code, with a search for lower electronic states (95 atoms): 17 s on one H200.", "ωB97M-V single point in our DFT code, with a search for lower electronic states (95 atoms): 24 s on one H200.", "HSE06-D3(BJ) single point in our DFT code, with a search for lower electronic states (107 atoms): 14 s on one H100.", "ωB97M-V single point in our DFT code, with a search for lower electronic states (107 atoms): 34 s on one H100.", "search for a molecule's low forms with the learned potential OrbMol-v2 (12 atoms): 19 s on 8 vCPUs (AMD EPYC).", "r²SCAN+rVV10 relaxation of a molecule in our DFT code, with the learned potential OrbMol-v2 choosing the steps (12 atoms): 18 s on 16 vCPUs (AMD EPYC).", "r²SCAN+rVV10 single point of a molecule in our DFT code, with a search for lower electronic states (12 atoms): 40 s on 8 vCPUs (AMD EPYC).", "rev-vdW-DF2 single point of a molecule in our DFT code, with a search for lower electronic states (12 atoms): 24 s on 8 vCPUs (AMD EPYC).", "RPBE single point of a molecule in our DFT code, with a search for lower electronic states (12 atoms): 14 s on 8 vCPUs (AMD EPYC).", "HSE06-D3(BJ) single point of a molecule in our DFT code, with a search for lower electronic states (12 atoms): 32 s on 8 vCPUs (AMD EPYC).", "a run of our DFT code that needed more memory (12 atoms): 41 s on 8 vCPUs (AMD EPYC).", "ωB97M-V single point of a molecule in our DFT code, with a search for lower electronic states (12 atoms): 16 s on one H200."]}